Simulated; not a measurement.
{"formula": "NdCrO3", "space_group": "Pnma", "property": "lattice thermal conductivity", "of": {"temperature_K": 300}, "method": {"name": "the phonons' Boltzmann equation with three-phonon, four-phonon and isotope scattering but none by spins, and wave-like tunnelling between branches, on forces from r²SCAN+U", "program": "Our DFT code, phono3py 4.13 and FourPhonon 1.3, with our own scripts for the force constants", "known_error": "In our test of r²SCAN near 300 K on 44 crystals that are bonded in three dimensions, it lay typically 13% above single crystals' measured values and 50% above polycrystals', and one in ten was off by a factor of 2. None of those was a metal or a magnet, or held hydrogen."}, "notes": ["The conductivity is a mean over directions, for the perfect lattice as it is at 0 K, whether or not that survives to this temperature.", "The force constants were fitted to the forces in 70 randomly displaced supercells, with Born charges found by perturbation theory in our DFT code with PBEsol+U, on the crystal as relaxed in that, with a U of 2.8 eV on Cr.", "The forces are those of the antiferromagnetic state that was calculated, at 0 K. Heat that the spins carry is left out, and so is their scattering of phonons. That scattering would lower the lattice's part, above all where the spins are disordered. In our test at 300 K, MnF₂, MnO and MnTe, and NiO and Fe₂O₃ with a U, came out at 0.7 to 1.4 times their measured conductivities, but Cr₂O₃ at 3.4 times.", "The strongest bonds set the cubic forces' share, which says little of a loosely held atom.", "The carriers' medians are weighted by the heat that each mode carries, and that of the free path needn't be the product of the other two. These medians follow whichever modes still carry the heat, so more scattering can raise them.", "Branches are counted from the lowest at each wavevector.", "The phonons' mesh has 315 wavevectors, and a listed mode's share of the heat is that of all its equivalent wavevectors together. The modes nearest Γ also stand for the longer waves that the mesh misses, so their shares, and those of the lowest frequencies, depend on the mesh.", "Tunnelling between branches is in the conductivity, and is left out of the shares of the heat and of the medians.", "The 4f levels of Nd, which scatter phonons and hold heat in a real crystal, are left out.", "The heat capacity and the diffusivity too are the vibrations' alone.", "Wavevectors q are in the reciprocal axes of the conventional cell.", "Our tests of these vibrations against measurement had no crystal with a partly filled 4f shell in the core.", "The remaining notes are on the crystal's structure and ground state.", "Nd is calculated as trivalent, with its 4f electrons held in the core, so their moment and levels are left out. Its PAW file is pslibrary's, regenerated with an added f projector that was set by agreement with VASP.", "In our tests on oxides, the gap in r²SCAN with a U missed measured ones by 0.5 eV on average, and was about as often too wide as too narrow.", "r²SCAN+U can choose the wrong magnetic order, or give one to a crystal that really has none."], "structure": {"cell": {"a": 5.517, "b": 7.714, "c": 5.428}, "sites": [["Nd", "4c", 0.0456, 0.25, 0.4895], ["Cr", "4a", 0, 0, 0], ["O", "4c", 0.4816, 0.25, 0.5805], ["O", "8d", 0.2113, 0.543, 0.7105]], "relaxed_in": "r²SCAN+U (U = 1 eV on Cr)", "starting_structure": "a measured one from the Crystallography Open Database"}, "values": {"conductivity_W_per_m_K": 8.7, "conductivity_by_axis_W_per_m_K": {"a": 7.7, "b": 8.8, "c": 9.4}, "isotopically_pure_conductivity_W_per_m_K": 8.8, "conductivity_in_100_nm_grains_W_per_m_K": 4.5, "conductivity_by_axis_within_one_100_nm_grain_W_per_m_K": {"a": 4.3, "b": 4.7, "c": 4.6}, "frequency_below_which_heat_is_carried_in_100_nm_grains_cm-1": {"50%": 76, "90%": 300}, "percent_of_heat_by_the_lowest_three_branches_in_100_nm_grains": 65, "lattice_thermal_diffusivity_mm2_per_s": 3.1, "isochoric_heat_capacity_MJ_per_m3_K": 2.77, "heat_carriers": {"median_free_path_nm": 100, "median_speed_km_per_s": 3.4, "median_lifetime_ps": 26, "percent_of_heat_capacity_that_carries_half_the_heat": 0.37}, "frequency_below_which_heat_is_carried_cm-1": {"50%": 59, "90%": 234}, "percent_of_heat_by_frequency_cm-1": {"0 to 50": 40, "50 to 100": 43, "100 to 150": 4, "150 to 200": 1, "200 to 250": 3, "250 to 300": 4, "300 to 350": 2, "over 350": 3}, "percent_of_heat_by_branch": {"1": 26, "2": 26, "3": 29, "4": 1, "5": 1, "6": 1, "7 to 60": 15}, "modes_that_carry_the_most_heat": [{"branch": 3, "at": "q = (0, 0, 1/9)", "equivalent_wavevectors": 2, "frequency_cm-1": 46, "speed_km_per_s": 6.4, "lifetime_ps": 98, "percent_of_heat": 7.9}, {"branch": 3, "at": "q = (0, 1/5, 0)", "equivalent_wavevectors": 2, "frequency_cm-1": 59, "speed_km_per_s": 6.4, "lifetime_ps": 40, "percent_of_heat": 4.5}, {"branch": 3, "at": "q = (1/7, 0, 1/9)", "equivalent_wavevectors": 4, "frequency_cm-1": 72, "speed_km_per_s": 5.6, "lifetime_ps": 27, "percent_of_heat": 3.6}, {"branch": 3, "at": "q = (0, 1/5, 1/9)", "equivalent_wavevectors": 4, "frequency_cm-1": 73, "speed_km_per_s": 6.0, "lifetime_ps": 23, "percent_of_heat": 3.6}, {"branch": 1, "at": "q = (0, 1/5, 1/9)", "equivalent_wavevectors": 4, "frequency_cm-1": 41, "speed_km_per_s": 3.4, "lifetime_ps": 59, "percent_of_heat": 2.9}, {"branch": 3, "at": "q = (1/7, 1/5, 0)", "equivalent_wavevectors": 4, "frequency_cm-1": 76, "speed_km_per_s": 5.0, "lifetime_ps": 25, "percent_of_heat": 2.9}, {"branch": 1, "at": "q = (1/7, 0, 0)", "equivalent_wavevectors": 2, "frequency_cm-1": 34, "speed_km_per_s": 3.8, "lifetime_ps": 67, "percent_of_heat": 2.7}, {"branch": 2, "at": "q = (1/7, 1/5, 1/9)", "equivalent_wavevectors": 8, "frequency_cm-1": 53, "speed_km_per_s": 3.3, "lifetime_ps": 31, "percent_of_heat": 2.6}], "heat_capacity_weighted_anharmonic_linewidth_percent_of_frequency": 1.6, "cubic_forces_at_classical_thermal_displacements_percent_of_harmonic": 14, "four_phonon_percent_of_heat_carrying_phonons_scattering": 5, "tunnelling_percent_of_conductivity": 4}, "ground_state": {"method": "r²SCAN+U", "program": "our DFT code", "energy_above_hull_meV_per_atom": 0, "magnetic_order_without_4f_moments": "antiferromagnetic"}, "notes_on_the_results": {"notes": ["The conductivity would be 5% higher without four-phonon scattering, and unchanged in the relaxation-time approximation.", "Our own correction for the longest sound waves, which phono3py's mesh samples poorly, gives 19% of the conductivity.", "The grains' walls are taken to scatter every phonon. The conductivity in grains includes 0.35 W/(m K) of tunnelling, which was calculated again with the walls' scattering added to the modes' widths. The values by axis within one grain include tunnelling.", "Tunnelling isn't calculated again for the mean values without four-phonon scattering and with one isotope of each element, but is held at 0.35 W/(m K).", "By the fitted force constants, the lowest optical mode at Γ is 95 cm⁻¹, moving the atoms mostly along b, with 92% of its kinetic energy on Nd; and the lowest mode of the waves that double the cell, at q = (0, 1/2, 0), is 74 cm⁻¹, moving the atoms mostly along a, with 76% of its kinetic energy on Nd, 13% on O and 11% on Cr. A mode can be low because its atoms are heavy, so these shares needn't show which atom is held most loosely.", "A separate calculation of its harmonic spectrum, by frozen waves, found no imaginary mode at its own wavevectors."]}, "run_times": {"this_property": ["Drawing of randomly displaced supercells: 2 s on 4 vCPUs (AMD EPYC).", "Our DFT code, r²SCAN+U single point, 74 runs (spin-polarised): from 14 s (60 atoms, 2×2×2 k-mesh) to 59 s (100 atoms, 2×2×2 k-mesh) on 16 vCPUs (AMD EPYC), summing to 36 min.", "Our DFT code, PBEsol+U single point (20 atoms, 36 k-points, spin-polarised): 18 s on 4 vCPUs (AMD EPYC).", "Our DFT code, PBEsol+U single point (20 atoms, 200 k-points, spin-polarised): 27 s on 16 vCPUs (AMD EPYC).", "Our DFT code, PBEsol+U relaxation (20 atoms, 36 k-points, spin-polarised, 6 steps): 34 s on 16 vCPUs (AMD EPYC).", "Our DFT code, PBEsol+U single point with band energies, 2 runs (20 atoms, 200 k-points, spin-polarised): 28 s (bands at 51 k-points) and 29 s (bands at 101 k-points) on 16 vCPUs (AMD EPYC).", "Our DFT code, PBEsol+U DFPT permittivity and Born charges with their ground state (20 atoms, 72 k-points, 288-point k-mesh for the field's response in a reduced basis, spin-polarised): 4.5 min on 16 vCPUs (AMD EPYC).", "phono3py and FourPhonon, phonon Boltzmann transport with three-phonon scattering and randomly sampled four-phonon processes, after a fit of force constants to given forces (20 atoms, 315 three-phonon q-points): 6.0 min on 16 vCPUs (AMD EPYC).", "Together these used 13 vCPU-hours."]}}